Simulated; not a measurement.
{"formula": "Ta8Nb3", "space_group": "C2/m", "property": "relaxed structure and formation energy", "method": {"name": "r²SCAN", "program": "dft", "known_error": "On alloys and other crystals with few anions or none in our tests, it missed measured formation enthalpies by 0.05 eV per atom and volumes by 1.5% on average. Its competing phases and elements may have used one too. Put on one zero, their energies agreed within 0.13 meV per atom in nine of ten, but about one magnetic run in fifty ended in another state."}, "notes": ["A learned potential took the relaxation's first steps, and DFT finished it. No distortion of lower symmetry was looked for, except any that an order of spins or orbitals brings, so the crystal may be unstable against one.", "The values with spin–orbit coupling rest on a further run, with no atom moved. All the others leave it out.", "The hull is built from a list of measured and predicted phases of these elements, in the same method. Most of those were relaxed by a learned potential and then loosely by DFT, which in a few left the potential's cell as it was.", "In our tests the cohesive energies of 22 transition metals missed by 0.4 eV per atom on average, and a compound carries its elements' errors in proportion.", "The states at the Fermi level are averaged over about 0.1 eV.", "A label such as Ta1 counts that element's sites, in the structure's order.", "The formation energy is relative to bcc Ta and bcc Nb.", "Our list of phases has no other structure of this formula, so none was compared."], "values": {"formation_energy_eV_per_atom": -0.001, "energy_above_hull_meV_per_atom": 7, "cohesive_energy_eV_per_atom": 7.54, "band_gap_eV": 0.0, "states_at_fermi_level_per_eV_per_atom": 1.25, "unenhanced_sommerfeld_coefficient_mJ_per_K2_per_mol_of_atoms": 2.94, "density_g_per_cm3": 14.45, "volume_Å3_per_atom": 18.03, "magnetic_order": "none", "formation_energy_with_spin_orbit_eV_per_atom": -0.003, "band_gap_with_spin_orbit_eV": 0.0, "states_at_fermi_level_with_spin_orbit_per_eV_per_atom": 1.27, "dimensions_of_bonding": 3, "is_polar": false, "nearest_neighbours_Å": {"Ta–Nb": 2.82}, "neighbours": {"Ta1": "4 Nb (1 at 2.85, 2 at 2.86 and 1 at 3.33 Å) and 10 Ta (5 at 2.87 to 2.89 and 5 at 3.28 to 3.29 Å)", "Ta2": "4 Nb (1 at 2.84, 2 at 2.85 and 1 at 2.86 Å) and 10 Ta (4 at 2.87 to 2.89 and 6 at 3.28 to 3.31 Å)", "Ta3": "4 Nb (1 at 2.82, 1 at 3.30 and 2 at 3.31 Å) and 10 Ta (7 at 2.85 to 2.89 and 3 at 3.28 to 3.30 Å)", "Ta4": "5 Nb (2 at 2.85, 2 at 2.86 and 1 at 3.35 Å) and 9 Ta (4 at 2.86 to 2.89 and 5 at 3.26 to 3.31 Å)", "Nb1": "10 Ta (6 at 2.85, 2 at 2.86 and 2 at 3.33 Å) and 4 Nb at 3.32 Å", "Nb2": "12 Ta (8 at 2.82 to 2.86 and 4 at 3.30 to 3.35 Å) and 2 Nb at 3.32 Å"}, "lowest_mixture_of_other_formulas": [{"formula": "Ta", "space_group": "P-42_1m", "share_of_atoms": 0.545, "formation_energy_eV_per_atom": -0.01, "lies_below_the_elements_reference": true, "structure_is_from": "the Materials Project"}, {"formula": "Ta2Nb3", "space_group": "C2/m", "share_of_atoms": 0.455, "formation_energy_eV_per_atom": -0.005, "structure_is_by_analogy": true}], "energy_above_that_mixture_meV_per_atom": 7}, "structure": {"cell": {"a": 15.496, "b": 4.672, "c": 5.48, "beta": 90.12}, "sites": [["Ta", "4i", 0.0914, 0, 0.4511], ["Ta", "4i", 0.1814, 0, 0.9093], ["Ta", "4i", 0.2745, 0, 0.3674], ["Ta", "4i", 0.456, 0, 0.2695], ["Nb", "2a", 0, 0, 0], ["Nb", "4i", 0.362, 0, 0.8188]], "relaxed_in": "r²SCAN", "before_relaxation": {"source": "a guess, made by putting other elements into another crystal's structure, and relaxing or resizing it with learned potentials", "space_group": "C2/m", "cell": {"a": 15.519, "b": 4.683, "c": 5.501, "beta": 90.31}, "sites": [["Ta", "4i", 0.0915, 0, 0.4531], ["Ta", "4i", 0.1816, 0, 0.9095], ["Ta", "4i", 0.2747, 0, 0.3667], ["Ta", "4i", 0.4559, 0, 0.2708], ["Nb", "2a", 0, 0, 0], ["Nb", "4i", 0.3619, 0, 0.819]]}}, "notes_on_the_results": {"notes": ["The relaxed crystal is itself among the listed phases, one built by analogy with a form of Ta₈Nb₂Os.", "No lower state came from starting with parallel or opposed spins."]}, "run_times": {"relaxation_and_ground_state": ["The learned potential PET-MAD, first guess at the structure, which DFT may not use (11 atoms): 11 s on 4 vCPUs (AMD EPYC).", "r²SCAN single point, 4 runs (11 atoms): from 17 s (192 k-points, light settings) to 20 s (48 k-points, spin-polarised) on 4 vCPUs (AMD EPYC), summing to 73 s.", "r²SCAN single point, 19 runs: from 9 s (11 atoms, 192 k-points, spin-polarised, light settings) to 23 s (22 atoms, 100 k-points, spin-polarised, light settings) on 16 vCPUs (AMD EPYC), summing to 4.6 min.", "r²SCAN relaxation, 2 runs (11 atoms, 5 steps): 11 s (192 k-points) and 26 s (480 k-points) on 16 vCPUs (AMD EPYC).", "r²SCAN single point with band energies (11 atoms, 216 k-points, bands at 316 k-points): 16 s on 16 vCPUs (AMD EPYC).", "r²SCAN single point with density of states (11 atoms, 100 k-points, 800-point k-mesh for the density of states): 9 s on 16 vCPUs (AMD EPYC).", "r²SCAN+SOC single point with density of states (11 atoms, 100 k-points, 800-point k-mesh for the density of states): 45 s on 16 vCPUs (AMD EPYC).", "Together these used 1.8 vCPU-hours."]}}